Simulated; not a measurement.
{"formula": "Rb3PbPu3Se8", "space_group": "R-3m", "property": "plasma frequency and Fermi velocity", "method": {"name": "r²SCAN+rVV10", "program": "The DFT code and BoltzTraP2 26.3.1", "known_error": "In our tests on 28 metals, its plasma frequencies missed the measured ones by 13% in the median and were mostly too high, most of all in the magnets Fe and FeSn, at 1.7 and 2.6 times the measured."}, "notes": ["BoltzTraP2 interpolated the bands from 320 irreducible k-points. The sums over the Fermi surface are at 300 K, without spin–orbit coupling, averaged over magnetic domains. The plasma frequency is Drude's, unscreened. All electrons are taken to have one mean free path λ, which isn't calculated. Correlations that make electrons heavier are left out.", "In reality an actinide's 5f bands are much changed by spin–orbit coupling and by correlation, which are left out, so these figures are only a rough guide wherever those bands reach the Fermi level.", "These are the figures of the magnetic order that is given, and can change much with that order.", "The remaining notes are on the crystal's structure and ground state.", "A partly filled 5f shell has several states in r²SCAN, and a calculation can end in one that is up to 0.1 eV per atom above the lowest, with another gap and another ranking of the magnetic orders.", "r²SCAN puts the filled 5f levels of plutonium too high and the empty ones too low, which can close a gap, and then makes its magnetic order unreliable.", "r²SCAN+rVV10 can give a metal moments that are too large, or that the real one lacks, and can choose the wrong order."], "caution": "Some of these results are doubtful; see the notes after them.", "structure": {"cell": {"a": 8.524, "c": 23.514}, "sites": [["Rb", "9d", 0.5, 0, 0.5], ["Pb", "3a", 0, 0, 0], ["Pu", "9e", 0.5, 0, 0], ["Se", "6c", 0, 0, 0.2674], ["Se", "18h", 0.1559, 0.8441, 0.6005]], "relaxed_in": "r²SCAN+rVV10", "starting_structure": "a calculated one from the Alexandria database"}, "values": {"plasma_frequency_eV": 0.23, "rms_fermi_velocity_1e5_m_per_s": 0.33, "resistivity_times_mean_free_path_1e-16_ohm_m2": 398, "lowest_plasma_frequency_eV": 0.04, "highest_plasma_frequency_eV": 0.28, "resistivity_times_mean_free_path_along_best_axis_1e-16_ohm_m2": 269, "resistivity_times_mean_free_path_along_worst_axis_1e-16_ohm_m2": null, "spin_polarisation_of_current_percent": 100}, "ground_state": {"method": "r²SCAN+rVV10", "program": "dft", "energy_above_hull_meV_per_atom": 32, "magnetic_order": "ferromagnetic", "kind_of_order_is_decided_in_this_method": false}, "notes_on_the_results": {"notes": ["The plasma frequency is 0.28 eV in the ab plane and 0.04 along c, with a root mean square of 0.23.", "The resistivity times λ is 269 × 10⁻¹⁶ Ω m² in the ab plane and 8000 along c, with a harmonic mean of 398. A product of over 999 isn't given as a value, since it is only rough, and the k-mesh's noise can make it far too low.", "The mean plasma frequency is 0.23 eV for the majority spin and 0.00 eV for the minority spin, which add in squares. In these sums the two spins have 0.59 and 0.00 states per eV and atom. With one relaxation time, the current's spin polarisation is 100%, in favour of the majority spin.", "A plasma frequency under 0.2 eV may be mostly the k-mesh's noise.", "The remaining notes are on the crystal's structure and ground state.", "The ground state's moments on plutonium are the spins alone, without the orbital moments that spin–orbit coupling brings. The real moments on plutonium, and their order, may be quite different, or they may vanish.", "The magnetic order is undecided, since the lowest states are too close to rank with confidence.", "A distortion to a lower symmetry strains the crystal by up to 0.7% and shifts atoms by up to 0.02 Å, which is averaged out in the structure that is given.", "Spin–orbit coupling takes the ground state's density of states at the Fermi level from 0.59 to 0.85 per eV per atom. So large a change may come from a sharp peak, and is then unreliable."]}, "run_times": {"this_property": ["r²SCAN+rVV10 single point with band energies, with its SCF unconverged, 17 runs (15 atoms, 192 k-points, spin-polarised): from 3.5 min (bands at 119 k-points) to 30 min (bands at 46 k-points) on 16 vCPUs, summing to 3.5 h.", "r²SCAN+rVV10 single point with band energies, 11 runs (15 atoms, 192 k-points, spin-polarised): from 8.2 min (bands at 119 k-points) to 29 min (bands at 320 k-points) on 32 vCPUs, summing to 3.3 h.", "BoltzTraP2, band interpolation and Boltzmann transport, 3 runs (15 atoms, 9 bands): from 3 s (46 irreducible k-points) to 4 s (320 irreducible k-points) on 4 vCPUs, summing to 10 s.", "Together these used 162 vCPU-hours."]}}